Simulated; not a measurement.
{"step": "MoOCl2* → MoCl2* + O*", "face": "tetragonal MoSi₂(110)", "about": "Part of a network of reactions for the thermal atomic layer deposition of MoSi2 on itself. The slab was cut from the crystal at rev-vdW-DF2's lattice (a = 3.215, c = 7.867 Å), and is 6.8 Å thick, with its lowest 50% of atoms held and Mo and Si outermost. In rev-vdW-DF2 its surface energy is 8% above that of the lowest face that was tried, (112), at chemical potentials midway between those of the film's equilibria with its two neighbouring solids. In rev-vdW-DF2's tests of this slab with Cl, CO and an adatom, a finer k-mesh than the energies' moved an energy of adsorption by up to 0.005 eV (0.2%), a wider cell (where the site was the same) by 0.007 eV (0.3%), and more held layers by 0.04 eV (2.1%), where the percentages are of those energies' mean size. The film is taken to be this form of the crystal, though it may grow in another, or be amorphous.", "method": "Plane-wave PAW DFT in our DFT code. rev-vdW-DF2 made the structures and vibrations, from starts that learned potentials proposed, and r²SCAN+rVV10, optB88-vdW and RPBE are single points on those structures. optB88-vdW is close kin to rev-vdW-DF2, so their agreement shows little, and RPBE has no dispersion, so it binds large fragments too weakly. A star marks what is adsorbed. Each fragment is alone in its cell on a clean face, where a film that grows is crowded and rough. Energies are electronic, with no zero-point energy unless they say so. The slab is Mo28Si56, with its lowest 42 atoms held, in a cell of 1.25 nm² by 22.5 Å, with a dipole correction. Its k-mesh is 2×2 shifted for structures and 3×3 for energies, which are extrapolated from a Gaussian smearing of 0.2 eV. Each energy had a search for lower electronic states. rev-vdW-DF2's also tested for a magnet, and the other methods have spin only where it found one. Wavenumbers are with the slab held still, so by the reduced mass the stretch of a bond to one of its atoms is too low, by up to about half where that atom is much the lighter. Reactants and products are each at their lowest found, and apart, from runs that aren't among those timed here. Atoms count as bonded within 1.22 times the sum of their covalent radii plus 0.1 Å, and hollows of different stacking aren't told apart.", "search": "The learned potential PET-MAD began 18 scans and 40 guesses with the bonds half made, and refined the lowest, which it also tried at 24 other places. Another learned potential climbed from 32 copies of the lowest tops. DFT tried 1 of the lowest paths, and a lower one may exist. Moves between sites and conformers are taken to be faster than the step. One calculator jumped between all these structures, which is the likely cause of any warning on its trajectory's energy.", "known_errors": ["Against 15 barriers of small molecules on Ru, Rh, Ir and NiAl, derived from measurements (three are those of functionals that match molecular beams, one of them RPBE), the mean absolute error was 0.41 eV (46% of the mean size) in rev-vdW-DF2, 0.50 (55%) in r²SCAN+rVV10, 0.35 (39%) in optB88-vdW and 0.16 (18%) in RPBE. On average rev-vdW-DF2 put the 7 from the gas 0.56 eV (77%) too low, the 5 splittings on the surface 0.29 eV (31%) too low and the 3 recombinations 0.28 eV (22%) too high. In rev-vdW-DF2, 29 differences between them of over 0.2 eV (0.87 on average) were 58% off, and 86% had the right sign. So rev-vdW-DF2 missed our pass mark (0.2 eV and 25%, with differences under 50% off and 85% right in sign). RPBE met it. Trends between faces are barely tested. No measured case had a halogen, a precursor or a large ligand, or was on Mo or a silicide.", "In all 26 whole reactions that were checked against tabulated enthalpies (of metal halides, carbonyls and RuO₄), all four methods put the way from the gaseous precursor to the film too far uphill, by a mean 1.6 to 1.9 eV a molecule (47% to 57% of the mean size). Their spread doesn't show this error, and how it's shared among the steps is unknown.", "A random 162 steps were searched again on PET-MAD alone, about three times as hard and from another seed. In rev-vdW-DF2 its top was over 0.1 eV lower (about 14% of a typical barrier) in 24, and that much higher in 11. Only 10 of the lower ones were converged saddles that lead to the products, and those were at most 0.5 eV lower.", "As a test of the program alone, VASP made r²SCAN+rVV10 single points on the same structures for 1099 steps of smaller fragments without spin. Its barriers differed from our DFT code's by a mean 0.004 eV (0.6% of their mean size), and by at most 0.03."], "outcome": "The top is a saddle that was converged on DFT's forces, with a negative curvature along its mode. DFT relaxations from its two sides gave the structures before and after it. Those could stop at 0.05 eV/Å, so either may be a shelf and no true minimum.", "top_above_the_reactants_eV": {"rev-vdW-DF2": 0.79, "r²SCAN+rVV10": 0.75, "optB88-vdW": 0.8, "RPBE": 0.67, "range": "0.13 eV, 17% of their mean size (0.05 eV without RPBE)"}, "reaction_energy_eV": {"rev-vdW-DF2": 0.22, "r²SCAN+rVV10": -0.02, "optB88-vdW": 0.25, "RPBE": 0.0, "range": "0.27 eV, 220% of their mean size (0.27 eV without RPBE)", "signs": "too near zero to tell"}, "rates": {"about": "By transition-state theory, at kT/h over the highest in free energy of the top and the two sides, with no tunnelling, diffusion or count of equivalent paths. Where two fragments meet, a constant is per site, and is to be multiplied by both coverages. The adsorbate's atoms vibrate harmonically on a rigid slab, with imaginary modes and those under 50 cm⁻¹ raised to that, which understates the entropy of what is loosely bound.", "°C": [200, 300, 400], "forward": {"rev-vdW-DF2_zero_point_change_to_the_top_eV": -0.03, "rev-vdW-DF2_prefactor_over_the_top_at_300_°C_per_s": "1.6e+13", "log10_rate_constant_per_s": {"rev-vdW-DF2": [5.1, 6.6, 7.6], "r²SCAN+rVV10": [5.5, 6.9, 7.8], "optB88-vdW": [4.9, 6.4, 7.5], "RPBE": [6.4, 7.6, 8.5], "range": [1.5, 1.2, 1.0], "range_without_RPBE": [0.6, 0.5, 0.3]}}, "backward": {"rev-vdW-DF2_zero_point_change_to_the_top_eV": -0.01, "rev-vdW-DF2_prefactor_over_the_top_at_300_°C_per_s": "2.2e+12", "log10_rate_constant_per_s": {"rev-vdW-DF2": [6.4, 7.5, 8.2], "r²SCAN+rVV10": [4.2, 5.6, 6.6], "optB88-vdW": [6.5, 7.5, 8.2], "RPBE": [5.3, 6.6, 7.4], "range": [2.3, 1.9, 1.6], "range_without_RPBE": [2.3, 1.9, 1.6]}}}, "in_rev-vdW-DF2": {"apart": {"MoOCl2*": "Mo to 2 Mo and 2 Si; Cl to 1 Mo (×2); O to 1 Mo and 1 Si", "MoCl2*": "Mo to 2 Mo and 2 Si; Cl to 1 Mo (×2)", "O*": "O to 1 Mo and 2 Si"}, "along_the_path": {"before": {"eV_against_the_top_on_the_structures_mesh": -0.77, "parting_Mo1–O4_Å": 2.05, "bonded": "Mo to 2 Mo and 2 Si; Cl to 1 Mo (×2); O to 1 Mo and 1 Si"}, "top": {"eV_against_the_top_on_the_structures_mesh": 0.0, "parting_Mo1–O4_Å": 2.69, "bonded": "Mo to 2 Mo and 2 Si; Cl to 1 Mo (×2); O to 1 Mo and 1 Si"}, "after": {"eV_against_the_top_on_the_structures_mesh": -0.17, "parting_Mo1–O4_Å": 3.54, "bonded": "Mo to 2 Mo and 2 Si; Cl to 1 Mo (×2); O to 1 Mo and 1 Si"}}, "at_the_top": {"bonds_to_the_slab_Å": {"Mo1–Si(s)": [2.31, 2.41], "Mo1–Mo(s)": [2.94, 3.0], "Cl2–Mo(s)": [2.57], "Cl3–Mo(s)": [2.54], "O4–Si(s)": [1.71], "O4–Mo(s)": [2.18]}, "own_bonds_Å": {"Mo1–Cl2": 2.35, "Mo1–Cl3": 2.38}, "bader_charge_e": -1.93, "bader_charges_e": {"Mo1": 0.55, "Cl2": -0.56, "Cl3": -0.56, "O4": -1.36}, "work_function_eV": {"clean": 4.45, "with_it": 4.62}, "d_band_centre_of_the_bonded_atoms_when_clean_eV": -0.11, "largest_move_of_a_slab_atom_Å": 0.32, "wavenumbers_cm-1": "72i 61 76 98 154 175 187 210 281 300 338 555", "structure_Å": "Mo1 0.00 0.00 1.81; Cl2 1.94 -1.12 2.54; Cl3 -1.47 1.74 2.48; O4 -2.40 -1.14 1.36; Si(s) -0.54 -0.98 -0.21; Si(s) 1.24 1.37 0.26; Mo(s) -1.42 1.78 -0.05; Mo(s) 2.00 -1.29 -0.02; Si(s) -3.17 -0.19 0.16; Mo(s) -2.32 -2.79 -0.06"}}, "run_times": ["a search for a fragment's poses with the learned potential PET-MAD (88 atoms): 358 s on 16 vCPUs (AMD EPYC).", "a search for a step's saddles with the learned potential PET-MAD (88 atoms): 1,039 s on 16 vCPUs (AMD EPYC).", "rev-vdW-DF2 search for a saddle and its ends in our DFT code, with the learned potential PET-MAD choosing the steps (88 atoms): 1,179 s on 16 vCPUs (AMD EPYC).", "rev-vdW-DF2 relaxation of a slab in our DFT code (84 atoms): 23 s on 16 vCPUs (AMD EPYC).", "rev-vdW-DF2 single point on a slab in our DFT code, with a search for lower electronic states, 3 runs (84 to 88 atoms): 35 to 1,206 s each on 16 vCPUs (AMD EPYC, Intel Xeon).", "r²SCAN+rVV10 single point on a slab in our DFT code, with a search for lower electronic states, 2 runs (84 to 88 atoms): 251 to 390 s each on 16 vCPUs (Intel Xeon).", "optB88-vdW single point on a slab in our DFT code, with a search for lower electronic states, 2 runs (84 to 88 atoms): 63 to 77 s each on 16 vCPUs (Intel Xeon).", "RPBE single point on a slab in our DFT code, with a search for lower electronic states, 2 runs (84 to 88 atoms): 61 to 101 s each on 16 vCPUs (Intel Xeon).", "searches for saddles and their ends with a learned potential, and not DFT (88 atoms): 18 s on one shared H100.", "rev-vdW-DF2 force constants of an adsorbate by finite differences in our DFT code (88 atoms): 1,453 s on 16 vCPUs (AMD EPYC)."]}